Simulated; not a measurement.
{"material": "amorphous La₅₄Hf₄₆ oxide", "nominal_atomic_percent": {"Hf": 16.85, "La": 19.78, "O": 63.37}, "how_its_cells_were_made": "The learned potential PET-MAD-S 1.6 cooled 6 melts of about 101 atoms (starting temperature 4300 to 4500 K) at 94 to 99 K/ps, with its pressure corrected to DFT's, to 45% of their starting temperature, and then to 300 K in a few ps. VASP, in r²SCAN+rVV10 without spin, then relaxed each glass's atoms and volume at 0 K. Springs kept the hot anions from pairing. So fast a quench leaves more disorder than a real glass has, and the composition may really crystallise or unmix.", "cell": "Number 5 of 6. One cell's values scatter about the glass's.", "atoms_in_the_cell": {"Hf": 17, "La": 20, "O": 64}, "structure": {"method": "A learned potential's quench, last relaxed in r²SCAN+rVV10 by our DFT code.", "cubic_cell_side_angstrom": 11.435, "positions_angstrom": {"Hf": [[0.87, 10.53, 2.9], [0.99, 6.0, 5.6], [9.05, 9.89, 1.04], [8.54, 5.32, 1.65], [11.21, 9.26, 7.39], [9.31, 0.2, 4.71], [3.39, 0.67, 4.01], [0.44, 3.75, 8.36], [11.35, 3.81, 0.17], [9.89, 3.06, 5.91], [3.83, 9.53, 8.01], [6.48, 2.57, 9.59], [3.51, 1.58, 9.38], [8.85, 4.17, 9.61], [3.56, 1.55, 1.0], [7.93, 5.4, 6.98], [6.26, 7.54, 1.72]], "La": [[0.92, 3.28, 3.33], [0.36, 6.83, 1.85], [2.98, 8.69, 4.77], [0.7, 0.28, 10.9], [3.26, 4.95, 0.15], [1.33, 0.69, 6.7], [9.49, 8.21, 4.29], [9.38, 0.65, 8.78], [5.96, 3.18, 3.02], [6.23, 10.76, 10.72], [5.6, 6.33, 4.9], [1.84, 6.9, 9.23], [7.16, 9.22, 7.01], [3.8, 4.39, 7.11], [5.89, 6.54, 9.76], [9.07, 1.72, 1.52], [9.43, 7.69, 10.12], [6.47, 1.88, 6.27], [3.26, 9.02, 0.62], [6.28, 10.59, 3.17]], "O": [[5.53, 9.38, 1.02], [9.61, 6.47, 2.91], [1.85, 10.97, 4.75], [10.51, 1.9, 4.33], [8.22, 4.07, 5.46], [3.37, 11.4, 11.0], [1.12, 10.13, 1.01], [2.13, 2.57, 8.2], [10.27, 8.34, 0.74], [3.39, 8.56, 9.66], [6.79, 4.41, 10.28], [5.98, 5.72, 7.26], [1.29, 5.73, 3.7], [4.05, 3.39, 1.67], [7.97, 10.1, 4.96], [0.02, 4.23, 5.44], [4.89, 2.54, 8.22], [5.3, 3.82, 5.21], [5.1, 8.0, 3.44], [7.86, 8.82, 2.43], [3.9, 5.43, 9.28], [9.25, 9.48, 7.99], [7.62, 6.71, 0.42], [4.85, 1.01, 2.47], [2.08, 1.13, 2.35], [10.18, 10.81, 2.85], [7.88, 7.12, 5.86], [11.35, 7.98, 8.92], [8.3, 2.27, 10.44], [4.77, 8.83, 6.36], [3.22, 10.15, 2.9], [5.09, 1.8, 10.82], [6.97, 0.68, 8.63], [2.41, 2.42, 10.91], [6.75, 5.79, 2.84], [7.64, 3.52, 1.61], [1.99, 9.15, 7.13], [4.82, 6.78, 0.5], [0.73, 8.65, 3.43], [8.77, 1.26, 6.37], [8.2, 6.13, 8.86], [10.72, 10.52, 5.75], [5.77, 9.29, 8.84], [3.08, 6.35, 5.64], [10.22, 4.05, 1.9], [11.24, 7.57, 5.99], [9.94, 4.54, 7.75], [1.99, 7.06, 0.21], [7.62, 3.42, 8.01], [11.03, 2.11, 7.33], [1.34, 4.53, 1.33], [3.36, 0.04, 8.12], [1.49, 5.23, 7.45], [9.73, 5.2, 11.15], [0.97, 4.78, 10.05], [9.92, 11.34, 11.23], [11.38, 1.96, 0.92], [8.04, 9.38, 10.82], [7.53, 11.36, 1.24], [2.51, 2.18, 4.97], [5.02, 0.32, 5.13], [0.16, 10.99, 8.53], [7.69, 1.21, 3.78], [10.62, 2.92, 9.81]]}}, "density": {"method": "The volume that VASP's r²SCAN+rVV10 gave after the learned potential's quench.", "known_error": "It was 4% from the measured density (root mean square) in 45 oxide glasses and dense films.", "g_per_cm3": 7.59}, "thermal_conductivity": {"method": "Calculated by the harmonic theory of Allen and Feldman, in r²SCAN+rVV10 without spin, by our plane-wave PAW DFT code. That relaxed the cell's atoms again at its volume, to 0.003 eV/Å, and found its force constants by perturbation theory, at 500 eV and Γ. They were interpolated to 4×4×4 wavevectors, with the long-ranged forces of the Born charges. A mode's diffusivity sums its couplings to the others by the heat flux, and we gave that sum's delta function a Gaussian's standard deviation of 0.91 meV, which is four spacings of the lower half of the modes. The modes have Bose–Einstein statistics, and the structure is frozen at every temperature. Anharmonicity, the long free paths of sound waves, any electrons' heat and a film's interfaces are left out.", "known_error": "It usually reads low, and it failed its check on films. For about 55 bulk oxide glasses at room temperature, it gave a median 0.8 of the measured value, and 0.65 to 1.1 for eight in ten. About a quarter of those were measured as diffusivities, which we multiplied by our own heat capacities. For 19 oxide and nitride films the median was 0.8 too, but that range was 0.5 to 1.6, and it predicted the changes between one laboratory's films no better than assuming none. In–Zn and In–Ga–Zn oxides read 0.45 to 0.75, and no oxide of Hf or Zr could be checked. Other temperatures are nearly unchecked, and the cold values can be much lower still, as Si₃N₄'s was at 100 K.", "at_300_k_w_per_m_k": 0.769, "along_x_y_and_z_at_300_k_w_per_m_k": [0.813, 0.724, 0.769], "by_temperature_w_per_m_k": {"100 K": 0.422, "150 K": 0.561, "200 K": 0.658, "250 K": 0.724, "300 K": 0.769, "400 K": 0.822, "500 K": 0.851, "600 K": 0.868}}, "dielectric_response": {"method": "Perturbation theory in r²SCAN+rVV10 by our DFT code, on a shifted 2×2×2 mesh, with the ions' part from the harmonic modes at Γ. One soft mode can dominate that part in a cell.", "known_error": "These weren't themselves checked against measurements. In 356 oxide cells both constants were a median 2% above those of a method in VASP, whose static constant erred by about 25% against measured oxides. That one was 1.6 to 1.8 times too high for five of nine films with much La or Zr, and only 0.4 to 0.6 of the four highest measured constants, those of Nb₂O₅, SrTa₂O₆, LaLuO₃ and a bismuth borate.", "electronic_dielectric_constant": 4.28, "static_dielectric_constant": 24.9, "mean_born_charges_e": {"Hf": 4.75, "La": 4.2, "O": -2.58}}, "run_times": ["r²SCAN+rVV10 relaxation, perturbation theory with a field and Allen–Feldman sums in our DFT code (101 atoms): 1,027 s on 16 vCPUs (AMD EPYC)."]}